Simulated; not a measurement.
{"formula": "PrCo12B6", "space_group": "R-3m", "property": "Bader charges", "method": {"name": "r²SCAN, with Bader's analysis of the density", "program": "our DFT code", "known_error": "In our tests on ten compounds of lanthanides with 4f in the core, our DFT code's charge on the lanthanide was 0.03 to 0.08 e higher than VASP's, and no other element's differed by more."}, "notes": ["Sites are numbered by element in the order of the structure's list, and are given only where an element's atoms differ by 0.05 e or more.", "A Bader charge is not an oxidation state: in a salt it's usually smaller, and in an alloy it also counts how the atoms share the space.", "Our own script averages the atoms' charges, and gives any maximum of the density on a bond between two like atoms of a non-metal or metalloid to those atoms.", "Electrons between the atoms, as in an electride, count as an atom's unless the density has a maximum there.", "The remaining notes are on the crystal's structure and ground state.", "Pr is calculated as trivalent, with its 4f electrons held in the core, so their moment and levels are left out. Its PAW file is pslibrary's, regenerated with an added f projector that was set by agreement with VASP.", "r²SCAN can give a metal moments that are too large, or that the real one lacks, and can choose the wrong order."], "structure": {"cell": {"a": 9.399, "c": 7.4}, "sites": [["Pr", "3a", 0, 0, 0], ["Co", "18g", 0.3663, 0, 0.5], ["Co", "18h", 0.0916, 0.9084, 0.37], ["B", "18h", 0.1475, 0.8525, 0.6233]], "relaxed_in": "r²SCAN", "starting_structure": "a calculated one from the Materials Project"}, "values": {"mean_charges_e": {"Pr": 1.7, "Co": 0.05, "B": -0.39}, "charges_of_unlike_sites_e": {"Co1": -0.01, "Co2": 0.12}, "mean_basin_volumes_Å3": {"Pr": 18.1, "Co": 10.3, "B": 7.8}}, "ground_state": {"method": "r²SCAN", "program": "our DFT code", "energy_above_hull_meV_per_atom": 0, "magnetic_order_without_4f_moments": "ferromagnetic"}, "run_times": {"this_property": ["Our DFT code, r²SCAN single point with Bader charges (19 atoms, 1,024 k-points, spin-polarised): 97 s on 16 vCPUs (AMD EPYC)."]}}